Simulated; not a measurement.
{"property": "adsorption energy", "adsorbate": "tBuOH", "adsorbate_name": "tert-butanol", "adsorbate_formula": "C4H10O", "surface": "bare Ru(0001)", "series": ["Adsorption of water and the alcohols, ROH, on bare Ru(0001), changing the group R", "Adsorption of tBuOH on the close-packed faces of bare metals, changing the metal", "Adsorption of tBuOH on the metals, nitrides and oxides that meet in selective deposition, changing the surface", "Adsorption of tBuOH on Ru(0001), changing how the surface is ended"], "definition": "The energy of the slab with one adsorbate, less those of the relaxed clean slab and the free adsorbate, so that a negative one means binding. It has no zero-point, thermal or spin–orbit term.", "method": "Plane-wave PAW DFT, with a dipole correction and Gaussian smearing of 0.2 eV, extrapolated to none. r²SCAN+rVV10 relaxed the slabs at a cutoff of 570 eV with a shifted 2×2 mesh, and their energies are single points with a shifted 3×3 mesh. rev-vdW-DF2 and vdW-DF2 each relaxed the lowest structure and its references again, with no search of its own (so a looser form may be lower in it) and with the slab scaled to its own lattice, at 510 eV (570 for vdW-DF2). The free adsorbate is in a box, at Γ with 0.01 eV of smearing, relaxed from a conformer that the learned potential OrbMol chose. The DFT code's cutoffs are the middle of a smooth edge, and its single points have its search for lower electronic states. The slab's runs have no spin.", "slab": "The slab was cut from the bulk crystal, with 4 atomic layers. The lowest 2 are held at the bulk's places. Its cell has 64 Ru, and one adsorbate on one side, which is 0.99 per nm².", "search": "The learned potential PET-MAD with D3 and another learned potential proposed poses from 240 starts and 48 further moves. DFT took a few steps in 10 trials, and went on to relax 4. The search was for the whole molecule, and didn't look for its reactions, whose products may lie much lower. Starts were put in contact, so a barrier may lie between the gas and a structure here.", "known_errors": "Against 16 measured energies of NH₃ and small organic molecules on Cu, Ag, Au and Pt, r²SCAN+rVV10 failed our check. It missed them by 0.22 eV on average (31% of their mean), always binding too strongly, and changes between like cases by 0.22 eV (42%). The other methods' errors in the energies were 11% in rev-vdW-DF2, 34% in vdW-DF2 and 55% in RPBE (4 cases). Against the RPA on its own structures, on Cu, Ru, Mo and TiN, r²SCAN+rVV10 bound molecules more strongly by 0.42 eV on average (44%, in 38 cases), and atoms and radicals by 0.45 eV (12%, in 17). rev-vdW-DF2 did so by 21% and 13%. In 70 random cases, two searches that were at least as thorough as this one differed by over 0.05 eV in five (by up to 1.2 eV, or about 50%), and in a sixth only one of them found a minimum with the molecule whole. So a lower structure is missed in a few per cent or more. In 25 cases, 1.3 to 2 times the area moved the energy by 0.02 eV on average (1%), and 0.19 at most. On ten metallic faces two more held layers moved CO's and O's energies by 0.06 eV on average (2%), and by 0.13 at most.", "adsorption_energy_eV": {"r²SCAN+rVV10": -1.1, "rev-vdW-DF2": -0.89, "vdW-DF2": -0.68}, "agreement": "The 3 functionals agree on the sign. They span 0.42 eV, or 38% of r²SCAN+rVV10's value.", "log10_of_the_desorption_rate_per_s": {"about": "Only an estimate, which takes the binding energy for the barrier. Its prefactor of 1e16 per second is assumed, and could be off by two or three powers of ten. Each 0.1 eV of error in the energy is about another, and r²SCAN+rVV10 mostly binds too strongly, so the true rate is probably higher, and may lie outside the range. A reaction may come first.", "150 °C": {"r²SCAN+rVV10": 3, "range_over_the_functionals": [3, 8]}, "300 °C": {"r²SCAN+rVV10": 6, "range_over_the_functionals": [6, 10]}}, "in_r²SCAN+rVV10": {"geometry": {"about": "A bond here is a distance within 0.4 Å of the sum of two covalent radii, or 0.3 Å with H.", "binding": "Its O is bonded to 1 Ru of the surface.", "bonds_to_the_surface": {"adsorbate O (which had bonds to 1 C and 1 H) to surface Ru": {"ang": [2.24], "bond_index_ICOBI": [0.22]}}, "height_of_its_lowest_O_over_the_outermost_Ru_ang": 2.27, "its_most_changed_bonds_free_and_adsorbed_ang": {"C–O": [[1.438, 1.473]], "C–C": [[1.525, 1.513], [1.525, 1.517], [1.519, 1.522]]}, "angles_free_and_adsorbed_deg": {"at its bonded O": [[107.7], [108.7]]}, "largest_move_in_the_slab_but_for_H_ang": {"Ru": 0.04}, "shortest_distance_to_its_periodic_images_ang": 6.5}, "parts_of_the_energy_eV": {"straining_the_slab": 0.04, "straining_the_adsorbate": 0.05, "joining_the_two_in_those_shapes": -1.19}, "rVV10's_term_within_the_whole_eV": -0.47, "bader_charges_e": {"net_on_the_adsorbate's_atoms": 0.02, "at_its_closest_bonds_before_and_after": {"adsorbate O (which had bonds to 1 C and 1 H)": [-1.11, -1.12], "surface Ru": [-0.06, 0.12]}}, "dipole_of_the_free_adsorbate_debye": 1.57, "work_function_clean_and_covered_eV": [5.15, 3.89], "d_band_centre_of_the_clean_site_from_the_fermi_level_eV": {"Ru": -1.59}, "structure": {"about": "In Å, from the slab's nearest atom, with z along the outward normal.", "cell_ang": [[10.788, 0.0, 0.0], [-5.394, 9.343, 0.0], [0.0, 0.0, 27.0]], "adsorbate": ["C -0.13 -0.14 4.61", "C -0.03 0.72 3.36", "C 1.25 1.53 3.34", "C -1.26 1.59 3.20", "O -0.05 -0.22 2.23", "H -0.15 0.49 5.50", "H 0.74 -0.80 4.69", "H -1.03 -0.75 4.59", "H 2.13 0.89 3.35", "H 1.30 2.16 2.43", "H 1.29 2.20 4.20", "H -1.15 2.25 2.31", "H -2.16 0.99 3.09", "H -1.36 2.26 4.06", "H 0.65 -0.88 2.36"], "nearest_atoms_of_the_slab": ["Ru 0.00 0.00 0.00", "Ru -1.36 2.35 -0.04", "Ru 1.37 2.35 -0.04", "Ru 1.36 -2.37 -0.05", "Ru 2.72 -0.01 -0.05", "Ru -2.72 -0.01 -0.05", "Ru -1.35 -2.37 -0.05", "Ru 0.00 4.67 -0.04", "Ru 4.05 2.33 -0.04", "Ru -2.70 4.67 -0.04", "Ru -4.05 2.33 -0.04", "Ru 2.69 4.67 -0.04"]}}, "as_the_other_functionals_relaxed_it": {"rev-vdW-DF2": {"lattice_longer_by_percent": 0.5, "bond_from_its_O_to_Ru_ang": 2.25}, "vdW-DF2": {"lattice_longer_by_percent": 3.6, "bond_from_its_O_to_Ru_ang": 2.39}}, "orbital_levels_from_the_vacuum_eV": {"about": "An empty level within 1.2 eV of the vacuum is left out.", "r²SCAN+rVV10": {"free_adsorbate": {"highest_filled": -6.47}}}, "runs_below": "They are those on the slab with its adsorbate, and any that ran out of memory. The references' had like inputs, and are left out with their warnings. The first steps were stopped after six on purpose, which the DFT code can call a failure.", "run_times": ["relaxations with a learned potential, and not DFT (79 atoms): 57 s on one shared H100.", "search for poses with the learned potential PET-MAD-S 1.6.0 and D3 (79 atoms): 597 s on 16 vCPUs (Intel Xeon).", "r²SCAN+rVV10 first steps from several poses in the DFT code, 3 runs (79 atoms): 388 to 863 s each on 8 vCPUs (AMD EPYC).", "r²SCAN+rVV10 relaxation, 3 runs (79 atoms): 572 to 651 s each on 8 vCPUs (AMD EPYC).", "r²SCAN+rVV10 single point, 2 runs (79 atoms): 283 to 606 s each on 8 vCPUs (AMD EPYC).", "rev-vdW-DF2 relaxation (79 atoms): 527 s on 8 vCPUs (AMD EPYC).", "rev-vdW-DF2 single point (79 atoms): 110 s on 8 vCPUs (AMD EPYC).", "vdW-DF2 relaxation (79 atoms): 621 s on 8 vCPUs (AMD EPYC).", "vdW-DF2 single point (79 atoms): 112 s on 8 vCPUs (AMD EPYC)."]}